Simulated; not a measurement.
{"step": "SiHI2* → SiI2* + H*", "face": "C54-TiSi₂(111)", "about": "Part of a network of reactions for the thermal atomic layer deposition of TiSi2 on itself. The slab was cut from the crystal at rev-vdW-DF2's lattice (a = 4.805, b = 8.267, c = 8.541 Å), and is 6.9 Å thick, with its lowest 42% of atoms held and Si outermost. In rev-vdW-DF2 it had the lowest surface energy of 26 endings of 9 low-index faces that aren't polar, each in its smallest cell, at chemical potentials midway between those of the film's equilibria with its two neighbouring solids. In rev-vdW-DF2's tests of this slab with Cl, CO and an adatom, a finer k-mesh than the energies' moved an energy of adsorption by up to 0.01 eV (1.1%), a wider cell (where the site was the same) by 0.006 eV (0.5%), and more held layers by 0.04 eV (3.5%), where the percentages are of those energies' mean size. The film is taken to be this form of the crystal, though it may grow in another, or be amorphous.", "method": "Plane-wave PAW DFT in our DFT code. rev-vdW-DF2 made the structures and vibrations, from starts that learned potentials proposed, and r²SCAN+rVV10, optB88-vdW and RPBE are single points on those structures. optB88-vdW is close kin to rev-vdW-DF2, so their agreement shows little, and RPBE has no dispersion, so it binds large fragments too weakly. A star marks what is adsorbed. Each fragment is alone in its cell on a clean face, where a film that grows is crowded and rough. Energies are electronic, with no zero-point energy unless they say so. The slab is Ti24Si48, with its lowest 30 atoms held, in a cell of 1.36 nm² by 22.5 Å, with a dipole correction. Its k-mesh is 2×2 shifted for structures and 3×3 for energies, which are extrapolated from a Gaussian smearing of 0.2 eV. Each energy had a search for lower electronic states. rev-vdW-DF2's also tested for a magnet, and the other methods have spin only where it found one. Wavenumbers are with the slab held still, so by the reduced mass the stretch of a bond to one of its atoms is too low, by up to about half where that atom is much the lighter. Reactants and products are each at their lowest found, and apart, from runs that aren't among those timed here. Atoms count as bonded within 1.22 times the sum of their covalent radii plus 0.1 Å, and hollows of different stacking aren't told apart.", "search": "The learned potential PET-MAD began 18 scans and 40 guesses with the bonds half made, and refined the lowest, which it also tried at 24 other places. Another learned potential climbed from 32 copies of the lowest tops. DFT tried 4 of the lowest paths, and a lower one may exist. Moves between sites and conformers are taken to be faster than the step. One calculator jumped between all these structures, which is the likely cause of any warning on its trajectory's energy.", "known_errors": ["Against 15 barriers of small molecules on Ru, Rh, Ir and NiAl, derived from measurements (three are those of functionals that match molecular beams, one of them RPBE), the mean absolute error was 0.41 eV (46% of the mean size) in rev-vdW-DF2, 0.50 (55%) in r²SCAN+rVV10, 0.35 (39%) in optB88-vdW and 0.16 (18%) in RPBE. On average rev-vdW-DF2 put the 7 from the gas 0.56 eV (77%) too low, the 5 splittings on the surface 0.29 eV (31%) too low and the 3 recombinations 0.28 eV (22%) too high. In rev-vdW-DF2, 29 differences between them of over 0.2 eV (0.87 on average) were 58% off, and 86% had the right sign. So rev-vdW-DF2 missed our pass mark (0.2 eV and 25%, with differences under 50% off and 85% right in sign). RPBE met it. Trends between faces are barely tested. No measured case had a halogen, a precursor or a large ligand, or was on Mo or a silicide.", "A random 162 steps were searched again on PET-MAD alone, about three times as hard and from another seed. In rev-vdW-DF2 its top was over 0.1 eV lower (about 14% of a typical barrier) in 24, and that much higher in 11. Only 10 of the lower ones were converged saddles that lead to the products, and those were at most 0.5 eV lower.", "As a test of the program alone, VASP made r²SCAN+rVV10 single points on the same structures for 1099 steps of smaller fragments without spin. Its barriers differed from our DFT code's by a mean 0.004 eV (0.6% of their mean size), and by at most 0.03."], "outcome": "The top is a saddle that was converged on DFT's forces, with a negative curvature along its mode. DFT relaxations from its two sides gave the structures before and after it. Those could stop at 0.05 eV/Å, so either may be a shelf and no true minimum.", "top_above_the_reactants_eV": {"rev-vdW-DF2": 0.31, "r²SCAN+rVV10": 0.32, "optB88-vdW": 0.32, "RPBE": 0.26, "range": "0.06 eV, 20% of their mean size (0.01 eV without RPBE)"}, "reaction_energy_eV": {"rev-vdW-DF2": -0.09, "r²SCAN+rVV10": -0.11, "optB88-vdW": -0.06, "RPBE": -0.03, "range": "0.08 eV, of values near zero (0.05 eV without RPBE)", "signs": "too near zero to tell"}, "rates": {"about": "By transition-state theory, at kT/h over the highest in free energy of the top and the two sides, with no tunnelling, diffusion or count of equivalent paths. Where two fragments meet, a constant is per site, and is to be multiplied by both coverages. The adsorbate's atoms vibrate harmonically on a rigid slab, with imaginary modes and those under 50 cm⁻¹ raised to that, which understates the entropy of what is loosely bound.", "°C": [200, 300, 400], "forward": {"rev-vdW-DF2_zero_point_change_to_the_top_eV": -0.05, "rev-vdW-DF2_prefactor_over_the_top_at_300_°C_per_s": "4.5e+12", "log10_rate_constant_per_s": {"rev-vdW-DF2": [9.8, 10.3, 10.7], "r²SCAN+rVV10": [9.8, 10.3, 10.7], "optB88-vdW": [9.7, 10.2, 10.6], "RPBE": [10.4, 10.8, 11.1], "range": [0.7, 0.6, 0.5], "range_without_RPBE": [0.1, 0.1, 0.1]}}, "backward": {"rev-vdW-DF2_zero_point_change_to_the_top_eV": -0.03, "rev-vdW-DF2_prefactor_over_the_top_at_300_°C_per_s": "6.4e+12", "log10_rate_constant_per_s": {"rev-vdW-DF2": [8.7, 9.5, 10.0], "r²SCAN+rVV10": [8.5, 9.3, 9.8], "optB88-vdW": [9.0, 9.7, 10.2], "RPBE": [10.0, 10.5, 10.9], "range": [1.5, 1.2, 1.1], "range_without_RPBE": [0.5, 0.4, 0.4]}}}, "in_rev-vdW-DF2": {"apart": {"SiHI2*": "I to 1 Si; Si to 1 Si and 1 Ti", "H*": "H to 1 Si and 1 Ti", "SiI2*": "Si to 2 Si and 1 Ti"}, "along_the_path": {"before": {"eV_against_the_top_on_the_structures_mesh": -0.25, "parting_Si2–H3_Å": 1.51, "bonded": "Si to 1 Si and 1 Ti"}, "top": {"eV_against_the_top_on_the_structures_mesh": 0.0, "parting_Si2–H3_Å": 2.27, "bonded": "Si to 2 Si and 1 Ti; H to 1 Si"}, "after": {"eV_against_the_top_on_the_structures_mesh": -0.01, "parting_Si2–H3_Å": 2.71, "bonded": "Si to 2 Si and 1 Ti; H to 1 Si"}}, "at_the_top": {"bonds_to_the_slab_Å": {"Si2–Ti(s)": [2.47], "Si2–Si(s)": [2.72, 2.72], "H3–Si(s)": [1.56]}, "own_bonds_Å": {"I1–Si2": 2.5, "Si2–I4": 2.51}, "bader_charge_e": -0.79, "bader_charges_e": {"I1": -0.43, "Si2": 0.68, "H3": -0.6, "I4": -0.43}, "work_function_eV": {"clean": 4.68, "with_it": 4.9}, "d_band_centre_of_the_bonded_atoms_when_clean_eV": 1.13, "largest_move_of_a_slab_atom_Å": 0.36, "wavenumbers_cm-1": "110i 21 25 33 58 63 109 319 350 371 549 1751", "structure_Å": "I1 0.00 0.00 2.97; Si2 -1.12 1.63 1.44; H3 0.28 3.38 1.75; I4 -2.74 2.84 2.93; Ti(s) -1.15 1.76 -1.02; Si(s) -2.79 0.04 0.00; Si(s) 0.17 3.68 0.23"}}, "run_times": ["a search for a fragment's poses with the learned potential PET-MAD (76 atoms): 367 s on 16 vCPUs (AMD EPYC).", "a search for a step's saddles with the learned potential PET-MAD (76 atoms): 1,075 s on 16 vCPUs (AMD EPYC).", "rev-vdW-DF2 search for a saddle and its ends in our DFT code, with the learned potential PET-MAD choosing the steps, 2 runs (76 atoms): 381 to 594 s each on 16 vCPUs (AMD EPYC).", "rev-vdW-DF2 relaxation of a slab in our DFT code (72 atoms): 25 s on 16 vCPUs (AMD EPYC).", "rev-vdW-DF2 single point on a slab in our DFT code, with a search for lower electronic states, 3 runs (72 to 76 atoms): 15 to 307 s each on 16 vCPUs (AMD EPYC).", "r²SCAN+rVV10 single point on a slab in our DFT code, with a search for lower electronic states, 2 runs (72 to 76 atoms): 68 to 151 s each on 16 vCPUs (AMD EPYC).", "optB88-vdW single point on a slab in our DFT code, with a search for lower electronic states, 2 runs (72 to 76 atoms): 23 to 65 s each on 16 vCPUs (AMD EPYC).", "RPBE single point on a slab in our DFT code, with a search for lower electronic states, 2 runs (72 to 76 atoms): 31 to 33 s each on 16 vCPUs (AMD EPYC).", "searches for saddles and their ends with a learned potential, and not DFT (76 atoms): 15 s on one shared H100.", "rev-vdW-DF2 force constants of an adsorbate by finite differences in our DFT code (76 atoms): 318 s on 16 vCPUs (AMD EPYC)."]}